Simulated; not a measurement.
{"material": "H-MoSTe (S–Mo–Te from the bottom) on WSe₂, antiparallel", "series": ["One layer on WSe₂, antiparallel, on a common lattice: the upper layer changes", "H-MoSTe (S–Mo–Te from the bottom) on one layer, antiparallel, on a common lattice: the lower layer changes"], "method": "Plane-wave PAW DFT in VASP, with static nuclei and a dipole correction, for a free-standing stack. It's relaxed in r²SCAN+rVV10 at 380 eV and 12×12 k-points, and again in each of rev-vdW-DF2, optB86b-vdW and LDA, on that method's own lattice. The layers are strained to one lattice, at which their tensions cancel, so there is no moiré. HSE06-D3(BJ) gives single points on the r²SCAN+rVV10 structures, at 350 eV and 9×9 k-points. The RPA is a single point on PBEsol's orbitals at the r²SCAN+rVV10 structures, at 350 eV and 6×6 k-points in a cell 21 Å high, extrapolated from a response of up to 150 eV, without its long-wave term. Levels are generalised Kohn–Sham ones, on the mesh and the lines of symmetry, or for HSE06 on its mesh and at the main method's edges and valleys. Spin–orbit coupling is left out unless it's named, and starts with spin were tried in r²SCAN+rVV10. Each layer's type of structure is assumed, and it may never have been made in that form. The whole upper layer is shifted along the cell's long diagonal, and at each shift only its mean place in the plane is held. Each stacking keeps its symmetry, which in the hollows is threefold. Barriers and stresses are read from a Fourier series through those energies and slopes. Real bilayers switch by moving their walls, so the barrier gives no coercive field. The FFT grids are set by hand, so that compared runs share them, and VASP warns wherever one is under its accurate size.", "definitions": "In the eclipsed stacking the facing anions lie over each other, and the hollow ones are a third and two thirds of the cell's long diagonal from it. A stacking's letters are its planes' sites from the bottom, with capitals for the anions and a space between layers. Two layers are parallel if the sites run the same way from the first plane of each to its second. The binding energy is against the layers alone on the same lattice, per area of one interface, and a spacing is between the facing planes of atoms. The potential's step is the electrostatic potential in the vacuum above less that below, and so is positive where the dipole points up. An electron's vacuum level is that much higher below than above. The polarisation is the dipole per area, which is ε₀ times the step. The moved electrons are those that cross the middle of a gap as the layers are put together.", "known_errors": ["Against measurements, r²SCAN+rVV10's mean absolute error, as a share of their mean, is 16% for the steps of BN's and four dichalcogenides' parallel stacks of 2 to 6 layers (chiefly Wang et al., arXiv:2108.07659, and Cao et al., arXiv:2407.20303; 14 values, mostly too low; 18% in changes between like cases, with 13 of 16 the right way; mark met); 2.8% for a BN bilayer's steps up to 1.7 GPa (arXiv:2609.30491; 5 values, mostly too high; 13% in changes between like cases, with 10 of 10 the right way; mark met); 6% for the splittings at K between the layers of WSe₂ (2 values; 36% in changes between like cases, with 1 of 1 the right way; mark met); 7% for bilayers' shear modes (10 values, mostly too low; 29% in changes between like cases, with 4 of 4 the right way; mark met); 6% for their breathing modes (7 values, mostly too low; 48% in changes between like cases, with 5 of 5 the right way; mark met); 51% for a shear wall's width in WS₂ (Weston et al., arXiv:1911.12664, who don't define it; 1 value, too high; mark missed); 0.3% for hexagonal layers' lattice constants, against their bulk crystals' (11 values, mostly too high; 2.2% in changes between like cases, with 53 of 53 the right way; mark met); 1.6% for the distances between layers' middles, against their bulk crystals' (13 values, mostly too high; 3.4% in changes between like cases, with 67 of 67 the right way; mark met). The marks are our own, and were set beforehand.", "Barriers and binding energies weren't checked against measurements. In an early sample of these bilayers, the bridge's energy differs from the RPA's by 6% (40 cases, and 30% at worst) in r²SCAN+rVV10, and by 77% (40 cases, mostly above, and 124% at worst) in HSE06-D3(BJ). Neither the RPA nor HSE06-D3(BJ) has its own spacings, on which that energy depends steeply.", "The LDA has no long-range dispersion. Its binding energies in an early sample of bilayers differ from r²SCAN+rVV10's by 34% (144 cases, mostly below, and 50% at worst).", "In an early sample, Quantum ESPRESSO differs from VASP by 7% (47 cases, mostly below, and at worst −9.9 against +1.9 mV) in the step, and 11% (56 cases, mostly below, and 18% at worst) in the bridge's energy. Each such percentage is the sum of the differences' sizes over the sum of the values'. A later case can differ by more than the sample's worst.", "A Janus layer's own step differs between the codes through Quantum ESPRESSO's potentials, which were made for PBE. In one MoSSe layer its step is 11% under VASP's with PseudoDojo's and 5% over with SG15's, while harder potentials move VASP's by under 2%.", "Band edges and gaps weren't checked against measurements. These methods' gaps, HSE06's included, are usually under a free layer's quasiparticle gap."], "layers_from_the_bottom": [{"layer": "WSe₂", "structure": "trigonal prismatic (H)", "r²SCAN+rVV10": {"own_lattice_constant_A": 3.303, "strain_percent": 0.66, "size_of_its_own_step_V": 0.0}}, {"layer": "H-MoSTe (S–Mo–Te from the bottom)", "structure": "trigonal prismatic (H)", "r²SCAN+rVV10": {"own_lattice_constant_A": 3.35, "strain_percent": -0.74, "size_of_its_own_step_V": 1.536}}], "symmetry": "The two hollow stackings aren't related by symmetry, so they can differ in energy, and their dipoles needn't be opposite.", "lattice_constant_A": {"r²SCAN+rVV10": 3.325, "rev-vdW-DF2": 3.319, "optB86b-vdW": 3.317, "LDA": 3.271}, "binding_energy_in_the_lower_hollow_meV_per_A2": {"r²SCAN+rVV10": 21.87, "LDA": 13.56}, "stackings": {"first hollow": {"sites": "AbA BaB", "spacing_A": {"r²SCAN+rVV10": 3.165, "rev-vdW-DF2": 3.081, "optB86b-vdW": 3.096, "LDA": 2.972}, "potential's_step_mV": {"r²SCAN+rVV10": 1423.4, "rev-vdW-DF2": 1342.3, "optB86b-vdW": 1347.8, "LDA": 1300.2, "HSE06-D3(BJ)": 1519.7}, "upward_force_left_on_the_upper_layer_eV_per_A_per_cell": {"HSE06-D3(BJ)": -0.15}, "electrons_moved_up_1e12_per_cm2": {"r²SCAN+rVV10": [3.4]}, "shear_mode_of_rigid_layers_per_cm": {"r²SCAN+rVV10": 15.2, "rev-vdW-DF2": 15.8, "optB86b-vdW": 15.5, "LDA": 17.4}, "breathing_mode_of_rigid_layers_per_cm": {"r²SCAN+rVV10": 28.7, "rev-vdW-DF2": 29.8, "optB86b-vdW": 29.1, "LDA": 30.9}, "gap_eV": {"r²SCAN+rVV10": 0.483, "LDA": 0.316, "HSE06": 0.797}, "valence_and_conduction_edges_against_the_vacuum_above_eV": {"r²SCAN+rVV10": [-3.815, -3.332], "LDA": [-3.86, -3.545], "HSE06": [-3.925, -3.128]}, "their_places": {"r²SCAN+rVV10": ["Γ, with 67% and 33% on the layers from the bottom", "0.56 of the way from Γ to K, with 2% and 98% on the layers from the bottom"], "rev-vdW-DF2 with spin–orbit coupling": ["K, with 99% and 1% on the layers from the bottom", "0.56 of the way from Γ to K, with 2% and 98% on the layers from the bottom"], "HSE06": ["Γ, with 69% and 31% on the layers from the bottom", "0.56 of the way from Γ to K, with 1% and 99% on the layers from the bottom"]}}, "second hollow": {"sites": "AbA CbC", "energy_over_the_first_hollow_meV_per_cell": {"r²SCAN+rVV10": 10.82, "optB86b-vdW": 9.74, "LDA": 17.03, "HSE06-D3(BJ)": 8.74, "RPA@PBEsol": 10.74}, "spacing_A": {"r²SCAN+rVV10": 3.169, "rev-vdW-DF2": 3.067, "optB86b-vdW": 3.089, "LDA": 2.956}, "potential's_step_mV": {"r²SCAN+rVV10": 1383.4, "rev-vdW-DF2": 1290.3, "optB86b-vdW": 1298.1, "LDA": 1238.9, "HSE06-D3(BJ)": 1487.6}, "upward_force_left_on_the_upper_layer_eV_per_A_per_cell": {"HSE06-D3(BJ)": -0.145}, "electrons_moved_up_1e12_per_cm2": {"r²SCAN+rVV10": [4.65]}, "shear_mode_of_rigid_layers_per_cm": {"r²SCAN+rVV10": 13.6, "rev-vdW-DF2": 14.8, "optB86b-vdW": 14.3, "LDA": 15.7}, "breathing_mode_of_rigid_layers_per_cm": {"r²SCAN+rVV10": 25.5, "rev-vdW-DF2": 26.3, "optB86b-vdW": 25.8, "LDA": 25.5}, "gap_eV": {"r²SCAN+rVV10": 0.487, "LDA": 0.294, "HSE06": 0.797}, "valence_and_conduction_edges_against_the_vacuum_above_eV": {"r²SCAN+rVV10": [-3.821, -3.333], "LDA": [-3.846, -3.551], "HSE06": [-3.926, -3.129]}, "their_places": {"r²SCAN+rVV10": ["Γ, with 64% and 36% on the layers from the bottom", "0.56 of the way from Γ to K, with 2% and 98% on the layers from the bottom"], "rev-vdW-DF2 with spin–orbit coupling": ["K, with 99% and 1% on the layers from the bottom", "0.56 of the way from Γ to K, with 2% and 98% on the layers from the bottom"], "HSE06": ["Γ, with 67% and 33% on the layers from the bottom", "0.56 of the way from Γ to K, with 2% and 98% on the layers from the bottom"]}}, "bridge": {"sites": "midway between the hollows", "energy_over_the_first_hollow_meV_per_cell": {"r²SCAN+rVV10": 19.12, "LDA": 24.63, "HSE06-D3(BJ)": 28.34, "RPA@PBEsol": 16.57}, "spacing_A": {"r²SCAN+rVV10": 3.256, "LDA": 3.088}, "potential's_step_mV": {"r²SCAN+rVV10": 1410.1, "LDA": 1282.5, "HSE06-D3(BJ)": 1510.5}, "upward_force_left_on_the_upper_layer_eV_per_A_per_cell": {"HSE06-D3(BJ)": -0.137}}, "eclipsed": {"sites": "AbA AcA", "energy_over_the_first_hollow_meV_per_cell": {"r²SCAN+rVV10": 74.61, "optB86b-vdW": 73.9, "LDA": 73.65, "HSE06-D3(BJ)": 130.4}, "spacing_A": {"r²SCAN+rVV10": 3.733, "rev-vdW-DF2": 3.649, "optB86b-vdW": 3.655, "LDA": 3.64}, "potential's_step_mV": {"r²SCAN+rVV10": 1450.2, "rev-vdW-DF2": 1370.8, "optB86b-vdW": 1377.5, "LDA": 1342.0, "HSE06-D3(BJ)": 1547.6}, "upward_force_left_on_the_upper_layer_eV_per_A_per_cell": {"HSE06-D3(BJ)": -0.112}}}, "sliding_between_the_hollows": {"change_in_the_step_from_the_first_to_the_second_mV": {"r²SCAN+rVV10": -40.0, "rev-vdW-DF2": -51.9, "optB86b-vdW": -49.6, "LDA": -61.3, "HSE06-D3(BJ)": -32.1}, "half_the_change_in_polarisation_pC_per_m": {"r²SCAN+rVV10": 0.177, "rev-vdW-DF2": 0.23, "optB86b-vdW": 0.22, "LDA": 0.271, "HSE06-D3(BJ)": 0.142}, "methods_agree_on_that_change's_sign": "yes", "methods_agree_on_the_lower_hollow": "yes", "barrier_from_the_lower_hollow_meV_per_cell": {"r²SCAN+rVV10": 19.81, "LDA": 26.3}, "barrier_from_the_lower_hollow_meV_per_A2": {"r²SCAN+rVV10": 2.069, "LDA": 2.837}, "barrier_from_the_higher_hollow_meV_per_cell": {"r²SCAN+rVV10": 8.99, "LDA": 9.27}, "largest_shear_stress_out_of_the_lower_hollow_MPa": {"r²SCAN+rVV10": 472.0, "optB86b-vdW": 478.0, "LDA": 620.0}}, "r²SCAN+rVV10_along_the_long_diagonal": {"shift_from_the_eclipsed_stacking_A": [0.0, 0.96, 1.92, 2.4, 2.88, 3.359, 3.839, 4.799], "energy_meV_per_cell": [74.61, 46.75, 0.0, 9.27, 19.12, 17.03, 10.82, 49.56], "spacing_A": [3.733, 3.489, 3.165, 3.213, 3.256, 3.22, 3.169, 3.502], "potential's_step_mV": [1450.2, 1433.6, 1423.4, 1420.4, 1410.1, 1393.8, 1383.4, 1427.0]}, "second_code": {"method": "rev-vdW-DF2 in Quantum ESPRESSO, with PseudoDojo's norm-conserving potentials at 90 Ry, on VASP's structures", "bridge's_energy_over_the_first_hollow_meV_per_cell": {"Quantum ESPRESSO": 18.27}, "first_hollow's_step_mV": {"VASP": 1342.3, "Quantum ESPRESSO": 1320.9}}, "r²SCAN+rVV10_structure_in_the_first_hollow": {"cell_A": [[2.8795, -1.6625, 0.0], [2.8795, 1.6625, 0.0], [0.0, 0.0, 24.0]], "fractional_positions": {"Se": "0.0000 0.0000 0.2944; 0.0000 0.0000 0.4328", "W": "0.3333 0.3333 0.3636", "S": "0.3333 0.3333 0.5646", "Mo": "0.0000 0.0000 0.6263", "Te": "0.3333 0.3333 0.7055"}}, "run_times": ["rev-vdW-DF2 single point in Quantum ESPRESSO, 3 runs (6 atoms): 345 to 414 s each on 16 vCPUs (AMD EPYC, Intel Xeon)."]}